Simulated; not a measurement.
{"material": "amorphous Hf₂P₂O₉ on GaSb", "family": "amorphous insulators on silicon, germanium and other cubic channels", "design": {"channel": "GaSb", "host": "Hf", "guest": "P", "share": 0.5, "nitrogen": 0}, "what": "one cell of amorphous Hf₂P₂O₉", "formula": "Hf16O72P16", "method": "Quenched from the melt with the learned potential PET-MAD, which also gave the vibrations, and relaxed with its cell in r²SCAN (our DFT code). The gap with vibrations is from one snapshot, so its difference from the gap at rest is noisy. A gap is at Γ. It passes over one filled level for every 20 anions, and up to as many empty ones that are spread over fewer than ten atoms. The optical permittivity is from r²SCAN in VASP.", "check_against_measurements": {"summary": "This method failed its check, against internal photoemission from one group on 12 channels and photoemission from seven groups on silicon. Between channels, a change in the insulator's conduction edge over the channel's valence edge was 0.68 eV off (root mean square), where 0.5 was allowed and predicting no change gives 0.70. A change of insulator was 0.69 eV off for electrons, against 0.64, and 0.87 for holes, against 0.92. Without silica, both were about twice as far off as predicting no change. Against internal photoemission, the conduction edges of insulators other than silica lay 0.5 eV too low on silicon, on average, and 0.5 eV too high on germanium. Barriers for holes were 0.7 eV too high on average, and Al₂O₃'s and HfO₂'s on silicon 0.9 to 2.3 eV too high. Nine of the alloy channels weren't compared, SiGe among them. The channel's gap, which the barrier for electrons subtracts, is unchecked, as are the density, the permittivity and the bonds.", "properties": {}}, "caveats": ["By our own rule, a cell is partly crystallised if its cations' strongest Bragg peak is over half a perfect crystal's. Glassy ones have 0.15 to 0.4 of it, and some lie between.", "The hybrid's gaps of these glasses can miss those of real films by about 2 eV either way. Silica's is 9.9 eV against a measured 8.9 (Afanas'ev and Stesmans, 2000)."], "quench_ps": 13.8, "partly_crystallised": false, "density_g_cm3": 4.189, "optical_permittivity_zz": 2.532, "gap_ev": {"r2scan": 5.365, "hse06": 6.542, "dielectric_dependent_pbe0": 8.683, "dielectric_dependent_pbe0_with_vibrations": 8.347}, "cations": {"Hf": {"anions_around": 5.688, "median_bond_angstrom": 2.088}, "P": {"anions_around": 4.0, "median_bond_angstrom": 1.528}}, "largest_force_left_ev_angstrom": 0.054, "structure_from_learned_potential": {"lattice_angstrom": [[12.094, 0.0, 0.0], [0.0, 12.094, 0.0], [0.0, 0.0, 12.094]], "sites_fractional": [["O", 0.6885, 0.8558, 0.8743], ["Hf", 0.9998, 0.2598, 0.0503], ["P", 0.4714, 0.3223, 0.501], ["Hf", 0.8001, 0.4744, 0.9241], ["O", 0.9567, 0.7596, 0.1142], ["O", 0.1781, 0.5768, 0.5023], ["O", 0.1546, 0.8444, 0.4628], ["Hf", 0.5978, 0.5461, 0.135], ["Hf", 0.1659, 0.7724, 0.8466], ["O", 0.169, 0.766, 0.1669], ["O", 0.2613, 0.3796, 0.984], ["O", 0.0131, 0.5196, 0.3837], ["Hf", 0.3743, 0.2135, 0.6797], ["P", 0.0593, 0.3326, 0.6082], ["O", 0.1708, 0.6239, 0.3083], ["O", 0.1877, 0.6482, 0.7121], ["O", 0.7736, 0.4335, 0.553], ["O", 0.9093, 0.3666, 0.9722], ["P", 0.1368, 0.5293, 0.3927], ["O", 0.176, 0.3757, 0.6171], ["P", 0.7154, 0.4379, 0.6621], ["Hf", 0.6359, 0.0105, 0.8975], ["O", 0.2219, 0.6536, 0.9386], ["O", 0.9296, 0.0144, 0.7191], ["O", 0.9792, 0.4221, 0.5793], ["O", 0.6737, 0.3415, 0.8874], ["O", 0.3864, 0.3729, 0.5826], ["O", 0.099, 0.1039, 0.0839], ["O", 0.2802, 0.1733, 0.1661], ["Hf", 0.0705, 0.8996, 0.1176], ["O", 0.4773, 0.575, 0.0367], ["O", 0.4033, 0.0652, 0.7228], ["P", 0.4409, 0.4279, 0.3008], ["O", 0.2463, 0.1625, 0.5699], ["O", 0.9736, 0.6764, 0.5627], ["O", 0.7393, 0.053, 0.0193], ["O", 0.4868, 0.2055, 0.5406], ["Hf", 0.2216, 0.3053, 0.246], ["O", 0.8558, 0.6953, 0.3636], ["O", 0.2744, 0.584, 0.1371], ["O", 0.7651, 0.6439, 0.571], ["O", 0.2302, 0.9675, 0.1405], ["P", 0.6275, 0.2697, 0.7968], ["O", 0.2022, 0.1904, 0.3668], ["O", 0.9268, 0.1169, 0.9394], ["O", 0.2847, 0.0934, 0.9833], ["Hf", 0.3301, 0.539, 0.9704], ["O", 0.7238, 0.6484, 0.8949], ["O", 0.0683, 0.8244, 0.7021], ["Hf", 0.3288, 0.0025, 0.851], ["O", 0.5669, 0.4007, 0.486], ["O", 0.1553, 0.439, 0.8182], ["P", 0.9525, 0.6377, 0.0974], ["O", 0.0227, 0.2556, 0.7027], ["O", 0.0699, 0.5852, 0.1281], ["O", 0.6837, 0.3114, 0.6844], ["O", 0.7098, 0.4764, 0.0568], ["O", 0.8764, 0.5812, 0.186], ["O", 0.4333, 0.531, 0.3732], ["Hf", 0.1223, 0.7222, 0.5786], ["O", 0.0521, 0.9354, 0.3015], ["O", 0.1705, 0.0489, 0.7944], ["O", 0.4857, 0.9977, 0.9265], ["O", 0.5841, 0.7214, 0.5262], ["O", 0.8474, 0.7719, 0.7757], ["P", 0.2004, 0.3395, 0.8789], ["P", 0.0665, 0.928, 0.4239], ["P", 0.8621, 0.0725, 0.0453], ["P", 0.7325, 0.7479, 0.8225], ["O", 0.0979, 0.8686, 0.9611], ["O", 0.0872, 0.3307, 0.1663], ["Hf", 0.5154, 0.5642, 0.5308], ["O", 0.6508, 0.7323, 0.7185], ["O", 0.3536, 0.4057, 0.2134], ["Hf", 0.9147, 0.8705, 0.651], ["O", 0.7806, 0.5111, 0.353], ["Hf", 0.2709, 0.5071, 0.6875], ["O", 0.8756, 0.1709, 0.1244], ["O", 0.7508, 0.8508, 0.5823], ["O", 0.063, 0.2443, 0.5057], ["Hf", 0.8835, 0.5496, 0.4922], ["O", 0.2777, 0.2729, 0.8019], ["O", 0.5036, 0.2747, 0.7781], ["P", 0.7976, 0.6174, 0.2869], ["O", 0.1065, 0.0453, 0.4754], ["O", 0.6625, 0.147, 0.8068], ["O", 0.6893, 0.6544, 0.2296], ["O", 0.5528, 0.427, 0.2424], ["O", 0.4212, 0.3197, 0.377], ["O", 0.1943, 0.4222, 0.3676], ["P", 0.161, 0.1616, 0.4801], ["O", 0.7931, 0.4749, 0.7545], ["O", 0.9191, 0.5933, 0.9867], ["O", 0.6088, 0.5071, 0.6628], ["P", 0.2262, 0.0844, 0.0938], ["P", 0.1766, 0.6441, 0.1788], ["Hf", 0.0305, 0.1164, 0.7987], ["O", 0.3031, 0.8472, 0.8229], ["O", 0.383, 0.5968, 0.6005], ["O", 0.9617, 0.908, 0.4916], ["O", 0.9141, 0.9679, 0.0883], ["O", 0.1075, 0.2561, 0.9139], ["O", 0.3677, 0.5089, 0.8148], ["P", 0.6907, 0.7412, 0.5923]]}, "structure_after_r2scan": {"lattice_angstrom": [[12.131, -0.06, -0.469], [-0.06, 11.8, -0.083], [-0.469, -0.083, 12.491]], "sites_fractional": [["O", 0.6639, 0.8526, 0.852], ["Hf", 0.0027, 0.2705, 0.0385], ["P", 0.4895, 0.281, 0.4861], ["Hf", 0.7864, 0.4839, 0.9238], ["O", 0.946, 0.7686, 0.1409], ["O", 0.1896, 0.6005, 0.5038], ["O", 0.1483, 0.869, 0.4771], ["Hf", 0.5934, 0.5346, 0.1437], ["Hf", 0.1598, 0.792, 0.8558], ["O", 0.1666, 0.7655, 0.1634], ["O", 0.2661, 0.3773, 0.9855], ["O", 0.0219, 0.5212, 0.3939], ["Hf", 0.3608, 0.2261, 0.6637], ["P", 0.0889, 0.3424, 0.6145], ["O", 0.1671, 0.6361, 0.3124], ["O", 0.2083, 0.6754, 0.7176], ["O", 0.8106, 0.4137, 0.5669], ["O", 0.9056, 0.3818, 0.9726], ["P", 0.1451, 0.5423, 0.3992], ["O", 0.2151, 0.3663, 0.6318], ["P", 0.7455, 0.4215, 0.6643], ["Hf", 0.6219, 0.0114, 0.8877], ["O", 0.2116, 0.662, 0.9413], ["O", 0.9198, 0.0188, 0.7], ["O", 0.0259, 0.4502, 0.5996], ["O", 0.6681, 0.3459, 0.8741], ["O", 0.4069, 0.358, 0.5424], ["O", 0.095, 0.1093, 0.0852], ["O", 0.2773, 0.1803, 0.1775], ["Hf", 0.0643, 0.9045, 0.1206], ["O", 0.4613, 0.586, 0.0689], ["O", 0.3814, 0.0801, 0.7214], ["P", 0.4606, 0.3971, 0.2953], ["O", 0.2416, 0.1561, 0.5502], ["O", 0.9822, 0.6869, 0.5639], ["O", 0.7371, 0.0593, 0.0], ["O", 0.4771, 0.1677, 0.5359], ["Hf", 0.2176, 0.316, 0.2495], ["O", 0.8532, 0.6913, 0.3794], ["O", 0.2498, 0.5675, 0.1455], ["O", 0.7819, 0.63, 0.5828], ["O", 0.2252, 0.9716, 0.1516], ["P", 0.6271, 0.2717, 0.7803], ["O", 0.1775, 0.1962, 0.3561], ["O", 0.9217, 0.1198, 0.9266], ["O", 0.277, 0.0974, 0.9988], ["Hf", 0.3178, 0.5478, 0.9891], ["O", 0.7221, 0.6479, 0.869], ["O", 0.0618, 0.8322, 0.7067], ["Hf", 0.3184, 0.0348, 0.8566], ["O", 0.5941, 0.3505, 0.4884], ["O", 0.1684, 0.4359, 0.8151], ["P", 0.9336, 0.6449, 0.1175], ["O", 0.0446, 0.2571, 0.6917], ["O", 0.05, 0.5859, 0.142], ["O", 0.7071, 0.294, 0.6866], ["O", 0.6897, 0.4874, 0.0435], ["O", 0.8638, 0.5833, 0.2002], ["O", 0.4627, 0.498, 0.3727], ["Hf", 0.1295, 0.742, 0.5865], ["O", 0.0416, 0.9333, 0.3046], ["O", 0.1503, 0.047, 0.8019], ["O", 0.479, 0.0216, 0.9275], ["O", 0.5918, 0.6737, 0.5079], ["O", 0.8342, 0.79, 0.7672], ["P", 0.2075, 0.333, 0.8793], ["P", 0.0502, 0.9365, 0.4243], ["P", 0.8611, 0.0795, 0.0286], ["P", 0.7218, 0.7514, 0.8016], ["O", 0.0836, 0.8678, 0.9709], ["O", 0.0901, 0.3451, 0.157], ["Hf", 0.5159, 0.5158, 0.5369], ["O", 0.645, 0.7256, 0.6946], ["O", 0.3601, 0.395, 0.2161], ["Hf", 0.9059, 0.867, 0.6383], ["O", 0.7922, 0.497, 0.3633], ["Hf", 0.2816, 0.5279, 0.7153], ["O", 0.8788, 0.1826, 0.1038], ["O", 0.7427, 0.8337, 0.5602], ["O", 0.0737, 0.274, 0.5012], ["Hf", 0.8986, 0.5463, 0.5008], ["O", 0.2829, 0.2559, 0.8152], ["O", 0.5074, 0.2919, 0.741], ["P", 0.7948, 0.6085, 0.3027], ["O", 0.0688, 0.0679, 0.4648], ["O", 0.6446, 0.144, 0.7971], ["O", 0.6807, 0.6398, 0.2495], ["O", 0.5634, 0.3965, 0.2325], ["O", 0.4461, 0.2805, 0.359], ["O", 0.2073, 0.4366, 0.3722], ["P", 0.1476, 0.1718, 0.4675], ["O", 0.8157, 0.464, 0.7626], ["O", 0.891, 0.6086, 0.0072], ["O", 0.6363, 0.4868, 0.6538], ["P", 0.222, 0.0892, 0.1032], ["P", 0.164, 0.6426, 0.1856], ["Hf", 0.0168, 0.1227, 0.7902], ["O", 0.2961, 0.8727, 0.8503], ["O", 0.4005, 0.5635, 0.6212], ["O", 0.9495, 0.9083, 0.4851], ["O", 0.91, 0.9732, 0.0752], ["O", 0.1042, 0.2603, 0.9074], ["O", 0.3741, 0.5274, 0.8451], ["P", 0.6917, 0.7182, 0.5779]]}, "run_times": ["r²SCAN and HSE06 on the channel's crystal in our DFT code (8 atoms): 64 s on 16 vCPUs (AMD EPYC).", "melt, quench and vibrations of the glass with PET-MAD, 6 runs (104 atoms): 1,494 to 1,848 s each on 4 vCPUs (AMD EPYC).", "r²SCAN relaxation of the glass in our DFT code, 6 runs (104 atoms): 165 to 645 s each on 16 vCPUs (AMD EPYC, Intel Xeon).", "levels of the glass in our DFT code, once with HSE06 and twice with dielectric-dependent PBE0, 6 runs (104 atoms): 415 to 674 s each on 16 vCPUs (AMD EPYC, Intel Xeon).", "melt and quench of the insulator on the channel with PET-MAD, 10 runs (256 atoms): 584 to 1,584 s each on 16 vCPUs (AMD EPYC, Intel Xeon).", "r²SCAN relaxation of the stack in our DFT code, 10 runs (256 atoms): 396 to 1,062 s each on 16 vCPUs (AMD EPYC, Intel Xeon)."]}